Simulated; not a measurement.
{"formula": "Ca2BiVO6", "space_group": "Cmc2_1", "property": "spontaneous polarisation and its reversal", "method": {"name": "r²SCAN, by the Berry phase along a path from a relaxed non-polar structure, at 0 K", "program": "The DFT code, with our own scripts for that structure, the path, the branch and the barrier", "known_error": "In our tests on 22 ferroelectric phases, the polarisation at 0 K was typically 28% from the one measured at finite temperature and usually too high, by half or more in all five with barriers under 5 meV per atom. At worst it was 6.6 times the measured one in SrBi₂Ta₂O₉ and 3.5 times in Sn₂P₂S₆, or 1.9 and 2.3 times other published values, which we took up only after seeing those misses. No measurement tests the barrier or the field."}, "notes": ["The polarisation by this route is the change from the reference, a non-polar structure halfway to the reversed crystal, on the one branch that the Berry phase follows over 7 points of a path from there to the crystal, which are interpolated and not relaxed. It is the charge that this route carries, and one that moves other atoms, or turns whole molecules, can give another size or the opposite sign.", "The reference was relaxed with its symmetry held, and is given with its own axes, origin and order of sites.", "The reference is the top of the path. Another route could be easier.", "The ideal field comes from the path's steepest slope of the energy against the polarisation, with the whole crystal turning over at once. Real crystals switch at far lower fields, by moving the walls between domains, if they don't break down first.", "Of four far references that were found, DFT was given only the one that a learned potential, PET-OMat, chose after relaxing each itself. No value here is the potential's.", "Where a cation has a lone pair, as Pb, Bi and Sn can, r²SCAN can greatly overstate the polar distortion, as it did in PbTiO₃ and Sn₂P₂S₆.", "The values leave out spin–orbit coupling."], "caution": "Some of these results are doubtful; see the notes after them.", "structure": {"cell": {"a": 8.877, "b": 11.937, "c": 5.545}, "sites": [["Ca", "8b", 0.1965, 0.1064, 0], ["Bi", "4a", 0, 0.4099, 0.0139], ["V", "4a", 0, 0.1836, 0.4523], ["O", "4a", 0, 0.0534, 0.3216], ["O", "4a", 0, 0.1825, 0.7621], ["O", "8b", 0.1525, 0.496, 0.7532], ["O", "8b", 0.1559, 0.2475, 0.3343]], "relaxed_in": "r²SCAN", "starting_structure": "a calculated one from the Materials Project"}, "values": {"spontaneous_polarisation_μC_per_cm2": null, "switching_barrier_upper_bound_meV_per_atom": 151, "polar_well_depth_upper_bound_meV_per_atom": 151, "ideal_switching_field_upper_bound_MV_per_cm": 480, "polarisation_by_this_route_μC_per_cm2": 15.4, "its_components_along_the_axes_μC_per_cm2": {"c": -15.4}, "quanta_between_branches_μC_per_cm2": {"c": 30.2}, "shifts_along_the_polarisation_Å": {"Ca": 0.01, "Bi": -0.07, "V": 0.27, "O1": -0.39, "O2": -0.18, "O3": -0.01, "O4": 0.3}, "reference_band_gap_eV": 2.15, "reference_energy_above_the_crystal_meV_per_atom": 151, "reference_structure": {"space_group": "P2_1/m", "cell": {"a": 6.861, "b": 5.512, "c": 7.375, "beta": 101.54}, "sites": [["Ca", "2e", 0.0768, 0.25, 0.2922], ["Ca", "2e", 0.6362, 0.25, 0.8937], ["Bi", "2e", 0.6117, 0.25, 0.4174], ["V", "2e", 0.1442, 0.25, 0.8618], ["O", "2a", 0, 0, 0], ["O", "2e", 0.0197, 0.25, 0.6398], ["O", "4f", 0.3174, 0.0226, 0.8659], ["O", "4f", 0.3544, 0.0105, 0.3479]]}}, "ground_state": {"method": "r²SCAN", "program": "dft", "energy_above_hull_meV_per_atom": 0, "magnetic_order": "none"}, "notes_on_the_results": {"notes": ["The polarisation is given as this route's and not as the crystal's, since the route carries so little charge for its barrier that a field is unlikely to drive it.", "The shifts of the crystal's sites run from the reference to the crystal, and are measured from the mean of the O atoms. The largest shift in any direction is 1.16 Å, of O.", "The path has a gap at every point that was calculated.", "Another reference, in space group Cmcm, lies 343 meV per atom above the crystal. Its unrelaxed path's barrier is 343 meV per atom. By that route the polarisation would be 75.3 μC/cm² along +c, since other atoms end in other places, and so more or less charge is carried across the crystal.", "Another reference, in space group P-1, lies 308 meV per atom above the crystal. Its unrelaxed path's barrier is 574 meV per atom. By that route the polarisation would be 45.6 μC/cm² along −c, since other atoms end in other places, and so more or less charge is carried across the crystal.", "Another reference, in space group P2_1/m, lies 448 meV per atom above the crystal. It gives no firm polarisation, since it has no gap, or one under 0.15 eV, in r²SCAN (whose gaps are usually too narrow). Followed across the little gap that is left, its path gives a polarisation of 45.6 μC/cm² along −c and a barrier of 448 meV per atom, which are too unsure to be given as values.", "The search went on to far references, which take a large shear, or a shift of over 1.2 Å for some atom or 0.56 Å as a root mean square. Their paths' values are printed only for comparison, since a real crystal may well not switch by so long a route.", "A far one, in space group Cmcm, lies 376 meV per atom above the crystal. Its unrelaxed path's barrier is 376 meV per atom, and it carries 136 μC/cm².", "The remaining notes are on the crystal's structure and ground state.", "Without spin–orbit coupling, a wide gap in r²SCAN of an oxide of Bi is typically within about 10% of the measured edge of absorption."]}, "run_times": {"this_property": ["r²SCAN relaxation, 9 runs (20 atoms): from 8 s (72 k-points, 2 steps) to 25 s (36 k-points, 12 steps) on 16 vCPUs (AMD EPYC), summing to 2.0 min.", "r²SCAN single point, 3 runs (20 atoms, 144 k-points): 8 to 13 s each on 16 vCPUs (AMD EPYC), summing to 33 s.", "r²SCAN single point, 2 runs (20 atoms): 19 s (120 k-points) and 22 s (144 k-points) on 4 vCPUs (AMD EPYC).", "r²SCAN single point with band energies, 8 runs (20 atoms): from 7 s (36 k-points, bands at 40 k-points) to 22 s (80 k-points, bands at 159 k-points) on 16 vCPUs (AMD EPYC), summing to 1.9 min.", "r²SCAN single point with band energies, 4 runs (20 atoms): from 13 s (40 k-points, bands at 9 k-points) to 19 s (32 k-points, bands at 19 k-points) on 4 vCPUs (AMD EPYC), summing to 61 s.", "r²SCAN single point with Berry-phase polarisation, 26 runs (20 atoms): from 37 s to 88 s (both of those: 150 k-points) on 16 vCPUs (AMD EPYC), summing to 25 min.", "r²SCAN single point with Berry-phase polarisation, 12 runs (20 atoms): from 79 s to 1.8 min (both of those: 128 k-points) on 4 vCPUs (AMD EPYC), summing to 19 min.", "The learned potential PET-OMat, screening of polarisation-switching paths (20 atoms, 4 paths): 31 s on 4 vCPUs (AMD EPYC).", "Together these used 9.2 vCPU-hours."]}}